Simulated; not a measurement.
{"formula": "Tl2CO3", "space_group": "C2/m", "property": "infrared spectrum", "method": {"name": "r²SCAN+rVV10, from the harmonic vibrations at Γ and the Born charges, with the response to a field in r²SCAN", "program": "dft", "known_error": "In our tests of r²SCAN on 200 measured infrared and Raman lines of 41 crystals, half of the frequencies were within 1.6% and nine in ten within 7%, soft ones worst, but no intensity was compared with a measurement."}, "notes": ["By symmetry, the optical modes are 11Ag + 7Bg, seen in Raman spectra alone; and 6Au + 9Bu, seen in infrared spectra alone.", "Only a few kinds of bond are examined in naming a mode's motion, so it may also stretch others.", "The lines are at their harmonic, transverse frequencies. Stability away from Γ wasn't calculated. Intensities are areas, averaged over directions and for a mole of the formula as it's written. A relative one has the largest as 100, and is null where symmetry forbids the line. Brackets give the direction of the field that is absorbed. Only the main shares of the kinetic energy are given.", "The values leave out spin–orbit coupling.", "The remaining notes are on the crystal's structure and ground state.", "The gap in r²SCAN+rVV10 is typically 20 to 30% too narrow, by our tests.", "With spin–orbit coupling a gap in r²SCAN+rVV10 is usually too narrow, so it needn't be nearer the real one than the gap without."], "caution": "Some of these results are doubtful; see the notes after them.", "values": {"infrared_active_lines": 15, "strongest_line_cm-1": 1349, "its_intensity_km_per_mol": 2011, "total_intensity_km_per_mol": 4718, "highest_polar_longitudinal_frequency_cm-1": 1457, "lines": [{"frequency_cm-1": 36, "symmetry": "Bu (⊥ b)", "relative_intensity": 0, "raman_active": false, "kinetic_energy": "Tl 96%"}, {"frequency_cm-1": 37, "symmetry": "Ag", "relative_intensity": null, "raman_active": true, "kinetic_energy": "Tl 94%"}, {"frequency_cm-1": 39, "symmetry": "Bg", "relative_intensity": null, "raman_active": true, "kinetic_energy": "Tl 90%"}, {"frequency_cm-1": 47, "symmetry": "Au (∥ b)", "relative_intensity": 0, "raman_active": false, "kinetic_energy": "Tl 85%"}, {"frequency_cm-1": 51, "symmetry": "Ag", "relative_intensity": null, "raman_active": true, "kinetic_energy": "Tl 98%"}, {"frequency_cm-1": 55, "symmetry": "Bg", "relative_intensity": null, "raman_active": true, "kinetic_energy": "Tl 97%"}, {"frequency_cm-1": 61, "symmetry": "Ag", "relative_intensity": null, "raman_active": true, "kinetic_energy": "Tl 89%"}, {"frequency_cm-1": 77, "symmetry": "Bu (⊥ b)", "relative_intensity": 0, "raman_active": false, "kinetic_energy": "Tl 94%"}, {"frequency_cm-1": 88, "symmetry": "Ag", "relative_intensity": null, "raman_active": true, "kinetic_energy": "Tl 100%"}, {"frequency_cm-1": 91, "symmetry": "Au (∥ b)", "relative_intensity": 8, "raman_active": false, "kinetic_energy": "O 67%, Tl 23%"}, {"frequency_cm-1": 108, "symmetry": "Bg", "relative_intensity": null, "raman_active": true, "kinetic_energy": "O 79%", "motion": "shifts CO₃ groups"}, {"frequency_cm-1": 116, "symmetry": "Ag", "relative_intensity": null, "raman_active": true, "kinetic_energy": "O 71%, C 17%", "motion": "shifts CO₃ groups"}, {"frequency_cm-1": 125, "symmetry": "Bu (⊥ b)", "relative_intensity": 13, "raman_active": false, "kinetic_energy": "O 67%, C 17%, Tl 16%", "motion": "shifts CO₃ groups"}, {"frequency_cm-1": 133, "symmetry": "Bu (⊥ b)", "relative_intensity": 16, "raman_active": false, "kinetic_energy": "O 73%", "motion": "shifts CO₃ groups"}, {"frequency_cm-1": 145, "symmetry": "Au (∥ b)", "relative_intensity": 4, "raman_active": false, "kinetic_energy": "O 95%", "motion": "turns CO₃ groups"}, {"frequency_cm-1": 147, "symmetry": "Ag", "relative_intensity": null, "raman_active": true, "kinetic_energy": "O 79%, C 17%", "motion": "shifts CO₃ groups"}, {"frequency_cm-1": 158, "symmetry": "Bg", "relative_intensity": null, "raman_active": true, "kinetic_energy": "O 96%", "motion": "turns CO₃ groups"}, {"frequency_cm-1": 176, "symmetry": "Bg", "relative_intensity": null, "raman_active": true, "kinetic_energy": "O 97%", "motion": "turns CO₃ groups"}, {"frequency_cm-1": 182, "symmetry": "Au (∥ b)", "relative_intensity": 5, "raman_active": false, "kinetic_energy": "O 96%", "motion": "turns CO₃ groups"}, {"frequency_cm-1": 190, "symmetry": "Bu (⊥ b)", "relative_intensity": 0, "raman_active": false, "kinetic_energy": "O 91%", "motion": "turns CO₃ groups"}, {"frequency_cm-1": 194, "symmetry": "Ag", "relative_intensity": null, "raman_active": true, "kinetic_energy": "O 96%", "motion": "turns CO₃ groups"}, {"frequency_cm-1": 671, "symmetry": "Bg", "relative_intensity": null, "raman_active": true, "kinetic_energy": "O 92%", "motion": "bends CO₃ groups"}, {"frequency_cm-1": 673, "symmetry": "Au (∥ b)", "relative_intensity": 3, "raman_active": false, "kinetic_energy": "O 92%", "motion": "bends CO₃ groups"}, {"frequency_cm-1": 677, "symmetry": "Ag", "relative_intensity": null, "raman_active": true, "kinetic_energy": "O 93%", "motion": "bends CO₃ groups"}, {"frequency_cm-1": 679, "symmetry": "Bu (⊥ b)", "relative_intensity": 4, "raman_active": false, "kinetic_energy": "O 93%", "motion": "bends CO₃ groups"}, {"frequency_cm-1": 838, "symmetry": "Bu (⊥ b)", "relative_intensity": 0, "raman_active": false, "kinetic_energy": "C 79%, O 21%", "motion": "bends CO₃ groups"}, {"frequency_cm-1": 845, "symmetry": "Ag", "relative_intensity": null, "raman_active": true, "kinetic_energy": "C 79%, O 21%", "motion": "bends CO₃ groups"}, {"frequency_cm-1": 1058, "symmetry": "Bu (⊥ b)", "relative_intensity": 0, "raman_active": false, "kinetic_energy": "O 100%", "motion": "stretches C–O symmetrically"}, {"frequency_cm-1": 1059, "symmetry": "Ag", "relative_intensity": null, "raman_active": true, "kinetic_energy": "O 100%", "motion": "stretches C–O symmetrically"}, {"frequency_cm-1": 1337, "symmetry": "Bg", "relative_intensity": null, "raman_active": true, "kinetic_energy": "C 74%, O 26%", "motion": "stretches C–O antisymmetrically"}, {"frequency_cm-1": 1349, "symmetry": "Au (∥ b)", "relative_intensity": 100, "raman_active": false, "kinetic_energy": "C 75%, O 25%", "motion": "stretches C–O antisymmetrically"}, {"frequency_cm-1": 1396, "symmetry": "Bu (⊥ b)", "relative_intensity": 80, "raman_active": false, "kinetic_energy": "C 73%, O 27%", "motion": "stretches C–O antisymmetrically"}, {"frequency_cm-1": 1415, "symmetry": "Ag", "relative_intensity": null, "raman_active": true, "kinetic_energy": "C 73%, O 27%", "motion": "stretches C–O antisymmetrically"}]}, "structure": {"cell": {"a": 12.233, "b": 5.34, "c": 7.462, "beta": 122.83}, "sites": [["Tl", "4i", 0.0825, 0, 0.3056], ["Tl", "4i", 0.3652, 0, 0.2401], ["C", "4i", 0.3386, 0, 0.8064], ["O", "4i", 0.3333, 0, 0.6302], ["O", "8j", 0.1582, 0.2906, 0.103]], "relaxed_in": "r²SCAN+rVV10", "starting_structure": "a calculated one from the Materials Project"}, "ground_state": {"method": "r²SCAN+rVV10", "program": "dft", "energy_above_hull_meV_per_atom": 0, "magnetic_order": "none"}, "notes_on_the_results": {"notes": ["The second strongest line, at 1396 cm⁻¹, is 80% as strong as the strongest, so a small error could make them change places.", "The Born charges, as means over directions and each element's atoms, are 1.94 for Tl, 2.21 for C and −2.03 for O. A line's dipole needn't follow from the mean Born charges, since their principal values run from 1.48 to 2.42 for Tl, from −0.40 to 3.74 for C and from −3.01 to −0.99 for O."]}, "run_times": {"this_property": ["r²SCAN+rVV10 finite-difference Γ-point phonons with their ground state (12 atoms, 45 k-points): 55 s on 16 vCPUs (Intel Xeon).", "r²SCAN DFPT permittivity and Born charges with their ground state (12 atoms, 45 k-points, further k-points of its own for the field's response): 11 s on 16 vCPUs (AMD EPYC).", "Together these used 18 vCPU-minutes."]}}